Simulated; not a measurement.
{"formula": "Ba2PuO5(OH)", "space_group": "P1", "property": "magnetic ordering temperature, exchange couplings and magnons", "method": {"name": "r²SCAN+U (U = 1 eV on Pu) fit to collinear orders' energies, with a classical Monte Carlo", "program": "The DFT code and UppASD 6.0.2", "known_error": "Our tests had too few crystals with such spins to give its error."}, "notes": ["These values belong to the calculated collinear order, which may well not be the real one, and another order would have others.", "The couplings are from the energies of collinear orders, with the relaxed crystal held. 20 runs were made, in cells of up to 40 atoms. The k-meshes have 16 to 32 points.", "The Curie–Weiss temperature is much rougher than an ordering temperature, and can have the wrong sign where couplings compete.", "With the same couplings, quantum spins S would have mean-field and Curie–Weiss temperatures (S + 1)/S times as large as these classical ones.", "With a U the couplings and magnons may still be too strong. Classical spins order too low, which can hide that in the temperature.", "The remaining notes are on the crystal's structure and ground state.", "With spin–orbit coupling a gap in r²SCAN+U is usually too narrow, so it needn't be nearer the real one than the gap without.", "r²SCAN+U can choose the wrong magnetic order, or give one to a crystal that really has none."], "caution": "Some of these results are doubtful; see the notes after them.", "structure": {"cell": {"a": 5.687, "b": 5.943, "c": 6.334, "alpha": 92.02, "beta": 118.32, "gamma": 116.18}, "sites": [["Ba", "1a", 0, 0, 0], ["Ba", "1a", -0.0018, 0.5396, 0.4774], ["Pu", "1a", 0.4978, 0.2681, 0.7342], ["O", "1a", 0.0127, 0.5301, 0.0656], ["O", "1a", 0.0517, 0.0431, 0.4336], ["O", "1a", 0.389, 0.4239, 0.9203], ["O", "1a", 0.4324, 0.9849, 0.8879], ["O", "1a", 0.5706, 0.5535, 0.5867], ["O", "1a", 0.6288, 0.1273, 0.5682], ["H", "1a", 0.1906, 0.5666, 0.0557]], "relaxed_in": "r²SCAN+U (U = 1 eV on Pu)", "starting_structure": "a calculated one from the Alexandria database"}, "values": {"neel_temperature_K": null}, "ground_state": {"method": "r²SCAN+U", "program": "dft", "energy_above_hull_meV_per_atom": 50, "magnetic_order": "antiferromagnetic", "kind_of_order_is_decided_in_this_method": false}, "notes_on_the_results": {"notes": ["Because of the f moments of Pu, none of the figures below is given as a value.", "They are fitted to E = −Σ J e·e over pairs of unit vectors, so a positive J favours parallel spins. There are 7 couplings, out to 8.5 Å, which take in those of longer bonds. The fit misses the energies by 0.00 meV per spin, where those energies span 0.33 meV per spin. The spins are Pu 1.0 μB, by the orders' net moments. Spin–orbit coupling is left out, and the functional describes the f moments of Pu badly, so what follows may be far from the truth.", "The chief couplings in meV, each with the first atom's number of such neighbours and how their spins lie: Pu–Pu −0.04 (2 at 5.69 Å, opposed), −0.08 (2 at 5.94 Å, opposed), 0.00 (2 at 6.15 Å, parallel), −0.05 (2 at 6.19 Å, opposed), 0.00 (2 at 6.33 Å, parallel), −0.01 (2 at 6.41 Å, parallel), 0.00 (2 at 8.53 Å, opposed).", "All of one atom's couplings add up to: Pu +0.33 meV. In such a sum each counts as positive where it favours this order. In the model, parallel spins lie 0.33 meV per spin above this order, with the structure held.", "In the model this order is stable against every small turn, so no spiral, canting or other order lies lower.", "In a classical Monte Carlo (UppASD) it orders at 0.89 K, against 1.3 K in mean field. The Curie–Weiss temperature is −1.3 K for these classical spins.", "Magnons, by UppASD's linear spin-wave theory without anisotropy: their band is 0.69 meV wide, and long waves travel at 0.49 km/s in the fastest direction and 0.24 in the slowest.", "The remaining notes are on the crystal's structure and ground state.", "The ground state's moments on plutonium are the spins alone, without the orbital moments that spin–orbit coupling brings. The real moments on plutonium, and their order, may be quite different, or they may vanish.", "The magnetic order is undecided, since the lowest states are too close to rank with confidence.", "The gap depends on the order: in r²SCAN+U and on the same k-points, another state, with a net moment of 1.0 μB per formula unit, has a gap that is 0.09 eV narrower."]}, "run_times": {"this_property": ["r²SCAN+U single point, 20 runs (spin-polarised): from 35 s (20 atoms, 32 k-points) to 2.8 min (40 atoms, 16 k-points) on 16 vCPUs (Intel Xeon), summing to 24 min.", "UppASD, classical Heisenberg Monte Carlo temperature scan with the model's ground state and spin waves (2 spins and 14 couplings per cell, supercells of some thousands of spins): 24 s on 16 vCPUs (AMD EPYC).", "Together these used 6.6 vCPU-hours."]}}